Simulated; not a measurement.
{"formula": "BaPd9Ge2", "space_group": "I4_1/amd", "property": "electric field gradients and quadrupole couplings", "method": {"name": "r²SCAN", "program": "our DFT code", "known_error": "In our tests on 74 crystals, 83 quadrupole couplings of various elements lay typically 10% from the measured ones, and within 25% four times in five, though small ones can be far off."}, "notes": ["The gradients are for atoms at rest. Vzz is the tensor's principal value of largest size. A coupling is the size of eQVzz/h, for the isotope's tabulated quadrupole moment Q (Stone, IAEA, INDC(NDS)-0833, 2021). A site's number counts its element's sites in the structure's order."], "caution": "Some of these results are doubtful; see the notes after them.", "values": {"sites": {"Ba": {"Vzz_1e21_V_per_m2": 1.67, "asymmetry": 0.0, "Vzz_axis": "along c (towards a neighbouring Pd)", "isotope": "137Ba", "quadrupole_coupling_size_MHz": 9.54, "highest_NQR_line_MHz": 4.77}, "Pd1": {"Vzz_1e21_V_per_m2": 5.98, "asymmetry": 0.0, "isotope": "105Pd", "quadrupole_coupling_size_MHz": 95.5, "highest_NQR_line_MHz": 28.6}, "Pd2": {"Vzz_1e21_V_per_m2": 5.18, "asymmetry": 0.7, "isotope": "105Pd", "quadrupole_coupling_size_MHz": 82.6, "highest_NQR_line_MHz": 23.0}, "Ge": {"Vzz_1e21_V_per_m2": 7.35, "asymmetry": 0.42, "isotope": "73Ge", "quadrupole_coupling_size_MHz": 34.9, "highest_NQR_line_MHz": 5.73}}}, "structure": {"origin_choice": 2, "cell": {"a": 10.977, "c": 6.796}, "sites": [["Ba", "4a", 0, 0.75, 0.125], ["Pd", "4b", 0, 0.25, 0.375], ["Pd", "32i", 0.1234, 0.0491, 0.1892], ["Ge", "8d", 0, 0, 0.5]], "relaxed_in": "r²SCAN", "starting_structure": "a guess, made by putting other elements into another crystal's structure, and relaxing or resizing it with learned potentials"}, "ground_state": {"method": "r²SCAN", "program": "our DFT code", "energy_above_hull_meV_per_atom": 0, "magnetic_order": "none"}, "notes_on_the_results": {"notes": ["The gradient at Pd1 and Pd2 is what is left of large parts that cancel. In our repeats of gradients over 0.3 × 10²¹ V/m² that passed our other checks, our DFT code's and VASP's sizes differed by over a quarter at 3 of 36 sites of Pd and 12 of 55 of Pt.", "At Pd1, Pd2 and Ge, a coarser mesh of k-points may change the gradient by up to a quarter, or by 0.04 × 10²¹ V/m² where it is small."]}, "run_times": {"this_property": ["Our DFT code, r²SCAN single point with electric field gradients, 2 runs (24 atoms): 13 s (256 k-points) and 47 s (500 k-points) on 16 vCPUs."]}}